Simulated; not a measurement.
{"formula": "BaNd2CoO5", "space_group": "Immm", "property": "lattice thermal conductivity", "of": {"temperature_K": 300}, "method": {"name": "harmonic phonons by finite displacements in r²SCAN+U", "program": "Our DFT code for the forces and phonopy 4.13 for the interpolation, with our own scripts for the force constants and sums", "known_error": "In our tests of r²SCAN, 11 of 136 crystals with a measured structure had an imaginary mode, and in 7 crystals whose lowest mode was at 20i to 73i cm⁻¹, VASP's lay within 9 cm⁻¹ of it."}, "notes": ["Its magnetic state has less symmetry than its space group, as has any distortion that comes with it, which can split modes, and where it makes two kinds of one named point, the softer is listed.", "Our tests of these vibrations against measurement had no crystal with a partly filled 4f shell in the core.", "The remaining notes are on the crystal's structure and ground state.", "Nd is calculated as trivalent, with its 4f electrons held in the core, so their moment and levels are left out. Its PAW file is pslibrary's, regenerated with an added f projector that was set by agreement with VASP.", "In our tests on oxides, the gap in r²SCAN with a U missed measured ones by 0.5 eV on average, and was about as often too wide as too narrow.", "r²SCAN+U can choose the wrong magnetic order, or give one to a crystal that really has none."], "values": {"conductivity_W_per_m_K": null}, "structure": {"cell": {"a": 3.818, "b": 5.963, "c": 11.87}, "sites": [["Ba", "2a", 0, 0, 0], ["Nd", "4j", 0.5, 0, 0.2971], ["Co", "2c", 0.5, 0.5, 0], ["O", "2d", 0.5, 0, 0.5], ["O", "8l", 0, 0.2428, 0.3543]], "relaxed_in": "r²SCAN+U (U = 2.3 eV on Co)", "starting_structure": "a measured one from the Crystallography Open Database"}, "ground_state": {"method": "r²SCAN+U", "program": "our DFT code", "energy_above_hull_meV_per_atom": 0, "magnetic_order_without_4f_moments": "antiferromagnetic"}, "notes_on_the_results": {"notes": ["No conductivity was calculated, since the Boltzmann equation needs every phonon to be real.", "There are imaginary modes at 2 of the 6 wavevectors that were calculated. The lowest calculated mode is 55i cm⁻¹ at Γ. It has 39% of its kinetic energy on O, 26% on Co, 19% on Ba and 17% on Nd, and moves the atoms mostly along b. O moves furthest. So the crystal would distort at 0 K, unless zero-point motion prevents it. Heat can make such a structure stable, which harmonic phonons can't show."]}, "run_times": {"this_property": ["Our DFT code, r²SCAN+U single point, 82 runs (spin-polarised): from 22 s (18 atoms, 96 k-points) to 1.8 min (36 atoms, 48 k-points) on 16 vCPUs, summing to 96 min.", "Our DFT code, PBEsol+U single point, 4 runs (18 atoms, spin-polarised): from 12 s (30 k-points, light settings) to 18 s (36 k-points) on 4 vCPUs (AMD EPYC), summing to 58 s.", "Our DFT code, PBEsol+U single point (18 atoms, 162 k-points, spin-polarised): 30 s on 16 vCPUs (AMD EPYC).", "Our DFT code, PBEsol+U search for the lowest filling of the orbitals, 2 runs (18 atoms, 12 k-points, spin-polarised, light settings): 7 to 27 s each on 4 vCPUs (AMD EPYC).", "Our DFT code, PBEsol+U relaxation (18 atoms, 36 k-points, spin-polarised, 7 steps): 41 s on 16 vCPUs (AMD EPYC).", "Our DFT code, PBEsol+U single point with band energies, 3 runs (18 atoms, 162 k-points, spin-polarised): from 18 s (bands at 33 k-points) to 29 s (bands at 107 k-points) on 16 vCPUs (AMD EPYC), summing to 65 s.", "Our DFT code, PBEsol+U DFPT permittivity and Born charges with their ground state (18 atoms, 60 k-points, 96-point k-mesh for the field's response in a reduced basis, spin-polarised): 4.0 min on 16 vCPUs (AMD EPYC).", "phonopy, phonon spectrum and thermal properties from given force constants (9 atoms): 3 s on 4 vCPUs (AMD EPYC).", "phonopy, phonon density of states from given force constants (9 atoms): 2 s on 4 vCPUs (AMD EPYC).", "Together these used 27 vCPU-hours."]}}